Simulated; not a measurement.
{"material": "amorphous Hf₀.₇Ga₀.₃O₁.₈₅ on GaN", "family": "amorphous insulators on GaN and silicon carbide", "design": {"channel": "GaN", "host": "Hf", "guest": "Ga", "share": 0.3, "nitrogen": 0}, "what": "one periodic stack of amorphous Hf₀.₇Ga₀.₃O₁.₈₅ and GaN(0001), with two interfaces", "formula": "Ga132Hf28H18N120O83", "method": "Quenched from the melt with the learned potential PET-MAD, and partly relaxed in r²SCAN with the channel's inner planes held. The barriers use this stack's line-up, HSE06 edges for the channel, and dielectric-dependent PBE0 edges for the vibrating glass. The channel is two mirrored halves, whose backs are capped with hydrogen and face each other across a gap.", "check_against_measurements": {"summary": "Barriers for holes were compared with 18 photoemission values from three groups, mostly of simple oxides on GaN. A change of insulator within one group's values was 0.63 eV off, against 1.03 eV for predicting no change, but among the metal oxides alone it was hardly better than predicting no change. Barriers for electrons failed the same check (1.6 eV off, no better than no change), and oxynitrides, the interface's own dipole and the other properties are unchecked.", "properties": {"barrier for holes": {"bar": "missed, with an error in a change of 0.63 eV, where 0.5 was allowed and predicting no change gives 1.03", "least_change_taken_as_resolved": "0.65 eV"}}, "failed": {"barrier for electrons": "an error in a change of 1.63 eV, against a bar of 0.50 and 1.60 for predicting no change"}}, "known_limit": "Against 12 measured cases on GaN and SiC, ten of this method's conduction edges were within about 0.8 eV, as often high as low. MgO's was about 3 eV too low, and that of an oxide of Al and Ti 1.5 eV too high. So a change in the barrier for electrons between insulators was no better than predicting none.", "caveats": ["By our own rule, a cell is partly crystallised if its cations' strongest Bragg peak is over half a perfect crystal's. Glassy ones have 0.15 to 0.4 of it, and some lie between.", "The hybrid's gaps of these glasses can miss those of real films by about 2 eV either way. Silica's is 9.9 eV against a measured 8.9 (Afanas'ev and Stesmans, 2000), and MgO's barriers on GaN are 2.3 eV for holes and 0.1 for electrons, against a measured 1.2 and 2.8 (Supardan and colleagues, 2019)."], "against_photoemission": "This very pair wasn't compared. In the check's HfO₂ on GaN, the barrier for holes is 0.31 eV above the median of 2 series of measurements (whose values span 1.3 eV). This design may miss by another amount.", "quench_ps": 13.8, "partly_crystallised": false, "strongest_bragg_peak_of_the_cations": 0.358, "barriers_ev": {"electrons": 1.754, "holes": 1.06}, "r2scan_gap_at_one_k_point_ev": 2.426, "largest_force_left_ev_angstrom": 0.079, "structure_from_learned_potential": {"lattice_angstrom": [[9.567, 5.524, 0.0], [-9.567, 5.524, 0.0], [0.0, 0.0, 45.95]], "sites_fractional": [["Ga", 0.0053, 0.4974, 0.6072], ["Ga", 0.1704, 0.8305, 0.6103], ["Ga", 0.006, 0.0019, 0.6121], ["Ga", 0.1761, 0.3355, 0.6114], ["Ga", 0.341, 0.6682, 0.6118], ["Ga", 0.3388, 0.168, 0.61], ["Ga", 0.505, 0.5011, 0.6127], ["Ga", 0.6728, 0.8343, 0.6094], ["Ga", 0.5037, 0.9975, 0.6096], ["Ga", 0.6699, 0.3342, 0.6094], ["Ga", 0.8376, 0.6675, 0.6087], ["Ga", 0.8416, 0.1678, 0.6121], ["N", 0.1737, 0.6661, 0.5965], ["N", 0.3365, 0.0001, 0.5965], ["N", 0.1715, 0.1672, 0.5969], ["N", 0.3408, 0.5025, 0.5973], ["N", 0.5049, 0.8318, 0.596], ["N", 0.5036, 0.3359, 0.5968], ["N", 0.6686, 0.665, 0.5965], ["N", 0.8395, 0.0012, 0.5969], ["N", 0.6728, 0.1672, 0.5977], ["N", 0.8377, 0.4997, 0.5954], ["N", 0.0057, 0.8356, 0.597], ["N", 0.0074, 0.331, 0.5963], ["Ga", 0.1685, 0.6672, 0.5539], ["Ga", 0.3336, 0.0002, 0.5541], ["Ga", 0.1669, 0.1667, 0.5544], ["Ga", 0.3345, 0.5005, 0.5547], ["Ga", 0.5002, 0.8325, 0.5539], ["Ga", 0.5001, 0.3342, 0.5542], ["Ga", 0.6659, 0.6659, 0.5541], ["Ga", 0.8345, 0.0004, 0.5544], ["Ga", 0.6679, 0.1666, 0.5545], ["Ga", 0.8336, 0.5, 0.5534], ["Ga", 0.0011, 0.8344, 0.5543], ["Ga", 0.001, 0.332, 0.554], ["N", 0.0, 0.5, 0.5402], ["N", 0.1667, 0.8333, 0.5402], ["N", 0.0, 0.0, 0.5402], ["N", 0.1667, 0.3333, 0.5402], ["N", 0.3333, 0.6667, 0.5402], ["N", 0.3333, 0.1667, 0.5402], ["N", 0.5, 0.5, 0.5402], ["N", 0.6667, 0.8333, 0.5402], ["N", 0.5, 0.0, 0.5402], ["N", 0.6667, 0.3333, 0.5402], ["N", 0.8333, 0.6667, 0.5402], ["N", 0.8333, 0.1667, 0.5402], ["Ga", 0.0, 0.5, 0.4976], ["Ga", 0.1667, 0.8333, 0.4976], ["Ga", 0.0, 0.0, 0.4976], ["Ga", 0.1667, 0.3333, 0.4976], ["Ga", 0.3333, 0.6667, 0.4976], ["Ga", 0.3333, 0.1667, 0.4976], ["Ga", 0.5, 0.5, 0.4976], ["Ga", 0.6667, 0.8333, 0.4976], ["Ga", 0.5, 0.0, 0.4976], ["Ga", 0.6667, 0.3333, 0.4976], ["Ga", 0.8333, 0.6667, 0.4976], ["Ga", 0.8333, 0.1667, 0.4976], ["N", 0.1667, 0.6667, 0.4836], ["N", 0.3333, 1.0, 0.4836], ["N", 0.1667, 0.1667, 0.4836], ["N", 0.3333, 0.5, 0.4836], ["N", 0.5, 0.8333, 0.4836], ["N", 0.5, 0.3333, 0.4836], ["N", 0.6667, 0.6667, 0.4836], ["N", 0.8333, 1.0, 0.4836], ["N", 0.6667, 0.1667, 0.4836], ["N", 0.8333, 0.5, 0.4836], ["N", 0.0, 0.8333, 0.4836], ["N", 1.0, 0.3333, 0.4836], ["Ga", 0.1667, 0.6667, 0.441], ["Ga", 0.3333, 1.0, 0.441], ["Ga", 0.1667, 0.1667, 0.441], ["Ga", 0.3333, 0.5, 0.441], ["Ga", 0.5, 0.8333, 0.441], ["Ga", 0.5, 0.3333, 0.441], ["Ga", 0.6667, 0.6667, 0.441], ["Ga", 0.8333, 1.0, 0.441], ["Ga", 0.6667, 0.1667, 0.441], ["Ga", 0.8333, 0.5, 0.441], ["Ga", 0.0, 0.8333, 0.441], ["Ga", 1.0, 0.3333, 0.441], ["N", 0.0, 0.5, 0.4271], ["N", 0.1667, 0.8333, 0.4271], ["N", 0.0, 0.0, 0.4271], ["N", 0.1667, 0.3333, 0.4271], ["N", 0.3333, 0.6667, 0.4271], ["N", 0.3333, 0.1667, 0.4271], ["N", 0.5, 0.5, 0.4271], ["N", 0.6667, 0.8333, 0.4271], ["N", 0.5, 0.0, 0.4271], ["N", 0.6667, 0.3333, 0.4271], ["N", 0.8333, 0.6667, 0.4271], ["N", 0.8333, 0.1667, 0.4271], ["Ga", 0.0, 0.5, 0.3845], ["Ga", 0.1667, 0.8333, 0.3845], ["Ga", 0.0, 0.0, 0.3845], ["Ga", 0.1667, 0.3333, 0.3845], ["Ga", 0.3333, 0.6667, 0.3845], ["Ga", 0.3333, 0.1667, 0.3845], ["Ga", 0.5, 0.5, 0.3845], ["Ga", 0.6667, 0.8333, 0.3845], ["Ga", 0.5, 0.0, 0.3845], ["Ga", 0.6667, 0.3333, 0.3845], ["Ga", 0.8333, 0.6667, 0.3845], ["Ga", 0.8333, 0.1667, 0.3845], ["N", 0.1667, 0.6667, 0.3706], ["N", 0.3333, 1.0, 0.3706], ["N", 0.1667, 0.1667, 0.3706], ["N", 0.3333, 0.5, 0.3706], ["N", 0.5, 0.8333, 0.3706], ["N", 0.5, 0.3333, 0.3706], ["N", 0.6667, 0.6667, 0.3706], ["N", 0.8333, 1.0, 0.3706], ["N", 0.6667, 0.1667, 0.3706], ["N", 0.8333, 0.5, 0.3706], ["N", 0.0, 0.8333, 0.3706], ["N", 1.0, 0.3333, 0.3706], ["H", 0.3333, 1.0, 0.3484], ["H", 0.1667, 0.1667, 0.3484], ["H", 0.3333, 0.5, 0.3484], ["H", 0.5, 0.8333, 0.3484], ["H", 0.6667, 0.6667, 0.3484], ["H", 0.6667, 0.1667, 0.3484], ["H", 0.8333, 0.5, 0.3484], ["H", 0.0, 0.8333, 0.3484], ["H", 1.0, 0.3333, 0.3484], ["Ga", 0.9945, 0.4989, 0.0001], ["Ga", 0.1611, 0.8314, 0.0002], ["Ga", 0.99, 0.997, 0.0005], ["Ga", 0.1621, 0.3345, 0.9993], ["Ga", 0.3262, 0.6629, 0.9997], ["Ga", 0.3235, 0.1655, 0.0015], ["Ga", 0.4946, 0.5003, 0.9982], ["Ga", 0.6569, 0.832, 0.0003], ["Ga", 0.4929, 0.9989, 0.0031], ["Ga", 0.6611, 0.3321, 0.0013], ["Ga", 0.8268, 0.6634, 0.9987], ["Ga", 0.8279, 0.166, 0.0002], ["N", 0.1617, 0.6638, 0.0141], ["N", 0.3253, 0.9996, 0.0149], ["N", 0.1578, 0.1662, 0.0138], ["N", 0.328, 0.4986, 0.0138], ["N", 0.4902, 0.8296, 0.0144], ["N", 0.4934, 0.3336, 0.0137], ["N", 0.6606, 0.6664, 0.013], ["N", 0.8244, 0.9974, 0.0144], ["N", 0.6619, 0.1656, 0.0147], ["N", 0.8287, 0.4978, 0.0143], ["N", 0.9931, 0.8312, 0.0133], ["N", 0.996, 0.3329, 0.0138], ["Ga", 0.1664, 0.6661, 0.0564], ["Ga", 0.3318, 0.9997, 0.057], ["Ga", 0.1653, 0.1669, 0.0565], ["Ga", 0.3329, 0.4998, 0.0562], ["Ga", 0.4988, 0.8321, 0.0568], ["Ga", 0.4993, 0.334, 0.0563], ["Ga", 0.666, 0.6664, 0.0558], ["Ga", 0.8322, 0.9997, 0.0565], ["Ga", 0.6669, 0.167, 0.0569], ["Ga", 0.8334, 0.5001, 0.0565], ["Ga", 0.9989, 0.8327, 0.056], ["Ga", 1.0, 0.3336, 0.0563], ["N", 0.0, 0.5, 0.0705], ["N", 0.1667, 0.8333, 0.0705], ["N", 0.0, 0.0, 0.0705], ["N", 0.1667, 0.3333, 0.0705], ["N", 0.3333, 0.6667, 0.0705], ["N", 0.3333, 0.1667, 0.0705], ["N", 0.5, 0.5, 0.0705], ["N", 0.6667, 0.8333, 0.0705], ["N", 0.5, 0.0, 0.0705], ["N", 0.6667, 0.3333, 0.0705], ["N", 0.8333, 0.6667, 0.0705], ["N", 0.8333, 0.1667, 0.0705], ["Ga", 0.0, 0.5, 0.113], ["Ga", 0.1667, 0.8333, 0.113], ["Ga", 0.0, 0.0, 0.113], ["Ga", 0.1667, 0.3333, 0.113], ["Ga", 0.3333, 0.6667, 0.113], ["Ga", 0.3333, 0.1667, 0.113], ["Ga", 0.5, 0.5, 0.113], ["Ga", 0.6667, 0.8333, 0.113], ["Ga", 0.5, 0.0, 0.113], ["Ga", 0.6667, 0.3333, 0.113], ["Ga", 0.8333, 0.6667, 0.113], ["Ga", 0.8333, 0.1667, 0.113], ["N", 0.1667, 0.6667, 0.127], ["N", 0.3333, 1.0, 0.127], ["N", 0.1667, 0.1667, 0.127], ["N", 0.3333, 0.5, 0.127], ["N", 0.5, 0.8333, 0.127], ["N", 0.5, 0.3333, 0.127], ["N", 0.6667, 0.6667, 0.127], ["N", 0.8333, 1.0, 0.127], ["N", 0.6667, 0.1667, 0.127], ["N", 0.8333, 0.5, 0.127], ["N", 0.0, 0.8333, 0.127], ["N", 1.0, 0.3333, 0.127], ["Ga", 0.1667, 0.6667, 0.1696], ["Ga", 0.3333, 1.0, 0.1696], ["Ga", 0.1667, 0.1667, 0.1696], ["Ga", 0.3333, 0.5, 0.1696], ["Ga", 0.5, 0.8333, 0.1696], ["Ga", 0.5, 0.3333, 0.1696], ["Ga", 0.6667, 0.6667, 0.1696], ["Ga", 0.8333, 1.0, 0.1696], ["Ga", 0.6667, 0.1667, 0.1696], ["Ga", 0.8333, 0.5, 0.1696], ["Ga", 0.0, 0.8333, 0.1696], ["Ga", 1.0, 0.3333, 0.1696], ["N", 0.0, 0.5, 0.1835], ["N", 0.1667, 0.8333, 0.1835], ["N", 0.0, 0.0, 0.1835], ["N", 0.1667, 0.3333, 0.1835], ["N", 0.3333, 0.6667, 0.1835], ["N", 0.3333, 0.1667, 0.1835], ["N", 0.5, 0.5, 0.1835], ["N", 0.6667, 0.8333, 0.1835], ["N", 0.5, 0.0, 0.1835], ["N", 0.6667, 0.3333, 0.1835], ["N", 0.8333, 0.6667, 0.1835], ["N", 0.8333, 0.1667, 0.1835], ["Ga", 0.0, 0.5, 0.2261], ["Ga", 0.1667, 0.8333, 0.2261], ["Ga", 0.0, 0.0, 0.2261], ["Ga", 0.1667, 0.3333, 0.2261], ["Ga", 0.3333, 0.6667, 0.2261], ["Ga", 0.3333, 0.1667, 0.2261], ["Ga", 0.5, 0.5, 0.2261], ["Ga", 0.6667, 0.8333, 0.2261], ["Ga", 0.5, 0.0, 0.2261], ["Ga", 0.6667, 0.3333, 0.2261], ["Ga", 0.8333, 0.6667, 0.2261], ["Ga", 0.8333, 0.1667, 0.2261], ["N", 0.1667, 0.6667, 0.24], ["N", 0.3333, 1.0, 0.24], ["N", 0.1667, 0.1667, 0.24], ["N", 0.3333, 0.5, 0.24], ["N", 0.5, 0.8333, 0.24], ["N", 0.5, 0.3333, 0.24], ["N", 0.6667, 0.6667, 0.24], ["N", 0.8333, 1.0, 0.24], ["N", 0.6667, 0.1667, 0.24], ["N", 0.8333, 0.5, 0.24], ["N", 0.0, 0.8333, 0.24], ["N", 1.0, 0.3333, 0.24], ["H", 0.3333, 1.0, 0.2622], ["H", 0.1667, 0.1667, 0.2622], ["H", 0.3333, 0.5, 0.2622], ["H", 0.5, 0.8333, 0.2622], ["H", 0.6667, 0.6667, 0.2622], ["H", 0.6667, 0.1667, 0.2622], ["H", 0.8333, 0.5, 0.2622], ["H", 0.0, 0.8333, 0.2622], ["H", 1.0, 0.3333, 0.2622], ["O", 0.7095, 0.5368, 0.6956], ["Hf", 0.4341, 0.8023, 0.8747], ["O", 0.9939, 0.4909, 0.9588], ["Hf", 0.7074, 0.4759, 0.8425], ["O", 0.839, 0.1729, 0.9603], ["O", 0.147, 0.1376, 0.7569], ["O", 0.0523, 0.6525, 0.8033], ["O", 0.8189, 0.8169, 0.697], ["O", 0.1675, 0.4393, 0.7835], ["O", 0.3386, 0.8268, 0.6956], ["Hf", 0.8513, 0.5018, 0.6709], ["O", 0.1567, 0.8027, 0.9614], ["O", 0.6279, 0.978, 0.9123], ["O", 0.572, 0.0183, 0.8062], ["O", 0.3333, 0.7804, 0.7851], ["O", 0.9942, 0.4824, 0.6474], ["Hf", 0.3299, 0.9839, 0.6754], ["O", 0.8739, 0.1735, 0.6517], ["O", 0.0457, 0.2033, 0.6934], ["O", 0.3542, 0.3261, 0.6972], ["O", 0.6088, 0.2725, 0.8611], ["Hf", 0.5304, 0.8073, 0.8003], ["Hf", 0.143, 0.1378, 0.9327], ["O", 0.6393, 0.8592, 0.9605], ["Hf", 0.3372, 0.4983, 0.9307], ["O", 0.8834, 0.4955, 0.8575], ["Hf", 0.1426, 0.6703, 0.9331], ["Ga", 0.7157, 0.1019, 0.7791], ["Hf", 0.7765, 0.4779, 0.933], ["Ga", 0.9842, 0.3245, 0.939], ["O", 0.5292, 0.7007, 0.7616], ["O", 0.3672, 0.0471, 0.7484], ["Hf", 0.6454, 0.3919, 0.7678], ["O", 0.8402, 0.8072, 0.7533], ["Ga", 0.5164, 0.8408, 0.6713], ["O", 0.2921, 0.9969, 0.8061], ["Ga", 0.0572, 0.2931, 0.8085], ["O", 0.6144, 0.0006, 0.7446], ["O", 0.5164, 0.1451, 0.6882], ["O", 0.0814, 0.4201, 0.8376], ["O", 0.4628, 0.6412, 0.8974], ["O", 0.5361, 0.7013, 0.6967], ["Hf", 0.872, 0.0231, 0.6822], ["Hf", 0.662, 0.1523, 0.889], ["O", 0.7396, 0.5602, 0.8023], ["O", 0.1612, 0.3419, 0.9578], ["O", 0.3929, 0.6039, 0.8086], ["O", 0.9703, 0.648, 0.9116], ["Ga", 0.0026, 0.3338, 0.6751], ["O", 0.8338, 0.3259, 0.6958], ["O", 0.305, 0.3154, 0.9098], ["O", 0.8286, 0.2065, 0.8646], ["O", 0.2179, 0.0564, 0.6991], ["O", 0.1818, 0.8186, 0.6504], ["Hf", 0.6622, 0.1701, 0.718], ["Ga", 0.4822, 0.859, 0.9419], ["O", 0.639, 0.3136, 0.961], ["Hf", 0.5334, 0.3412, 0.682], ["O", 0.8116, 0.858, 0.9069], ["O", 0.5166, 0.5095, 0.655], ["O", 0.4637, 0.5017, 0.959], ["Ga", 0.1824, 0.6774, 0.6767], ["Hf", 0.3435, 0.5105, 0.6861], ["O", 0.336, 0.8001, 0.913], ["O", 0.7258, 0.9214, 0.7821], ["O", 0.6794, 0.8336, 0.6499], ["Hf", 0.1524, 0.0271, 0.8298], ["O", 0.1076, 0.1712, 0.8208], ["Hf", 0.9705, 0.3979, 0.8742], ["O", 0.5147, 0.459, 0.8553], ["Ga", 0.4732, 0.1561, 0.9481], ["Ga", 0.264, 0.8914, 0.7703], ["O", 0.6703, 0.3573, 0.6495], ["Hf", 0.8097, 0.9921, 0.9339], ["Hf", 0.6705, 0.8525, 0.7336], ["O", 0.824, 0.562, 0.7508], ["O", 0.3554, 0.6697, 0.6528], ["Hf", 0.481, 0.1147, 0.8284], ["O", 0.0436, 0.8724, 0.8554], ["O", 0.123, 0.4775, 0.911], ["O", 0.9775, 0.0096, 0.9605], ["O", 0.3454, 0.1703, 0.6507], ["O", 0.3174, 0.5003, 0.7282], ["O", 0.011, 0.6573, 0.6944], ["O", 0.0802, 0.7995, 0.752], ["Hf", 0.9484, 0.0207, 0.7695], ["O", 0.1058, 0.9812, 0.9094], ["O", 0.5938, 0.2968, 0.8074], ["Hf", 0.9285, 0.7097, 0.7864], ["O", 0.5713, 0.7828, 0.846], ["O", 0.312, 0.1542, 0.9605], ["O", 0.4791, 0.963, 0.6484], ["O", 0.9848, 0.1707, 0.9166], ["O", 0.9066, 0.1748, 0.7861], ["O", 0.5674, 0.3071, 0.7261], ["Hf", 0.2006, 0.6063, 0.8125], ["Hf", 0.3166, 0.1838, 0.7359], ["O", 0.4771, 0.001, 0.9627], ["O", 0.8672, 0.0275, 0.7296], ["O", 0.3293, 0.6654, 0.9576], ["O", 0.2082, 0.3451, 0.6514], ["O", 0.2735, 0.7069, 0.8505], ["O", 0.8004, 0.6214, 0.9605], ["O", 0.8249, 0.6541, 0.6484], ["O", 0.9965, 0.9075, 0.799], ["O", 0.6276, 0.4471, 0.9068], ["O", 0.5059, 0.0021, 0.8623], ["Ga", 0.5891, 0.6468, 0.8681], ["O", 0.6711, 0.9846, 0.6939], ["Hf", 0.452, 0.2987, 0.8849], ["Hf", 0.9435, 0.8024, 0.8915], ["Hf", 0.3656, 0.5015, 0.7682], ["O", 0.3366, 0.1476, 0.8533], ["O", 0.4421, 0.3687, 0.7653], ["O", 0.1541, 0.5042, 0.6886], ["Hf", 0.9096, 0.72, 0.7224], ["Ga", 0.1846, 0.1769, 0.6714], ["O", 0.4903, 0.161, 0.9094], ["Ga", 0.685, 0.6794, 0.6703], ["O", 0.8286, 0.3312, 0.9127], ["O", 0.7642, 0.6654, 0.8645], ["O", 0.0211, 0.0218, 0.6524], ["O", 0.7197, 0.2575, 0.7598]]}, "structure_after_r2scan": {"lattice_angstrom": [[9.567, 5.524, 0.0], [-9.567, 5.524, 0.0], [0.0, 0.0, 45.95]], "sites_fractional": [["Ga", 0.0053, 0.4983, 0.6073], ["Ga", 0.1711, 0.8317, 0.6106], ["Ga", 0.0065, 0.0032, 0.6119], ["Ga", 0.1775, 0.3366, 0.6113], ["Ga", 0.3417, 0.6693, 0.6117], ["Ga", 0.3389, 0.1683, 0.61], ["Ga", 0.5051, 0.5023, 0.6127], ["Ga", 0.6734, 0.8359, 0.6094], ["Ga", 0.5041, 0.9989, 0.6098], ["Ga", 0.6706, 0.3358, 0.6097], ["Ga", 0.838, 0.6689, 0.6087], ["Ga", 0.8421, 0.1693, 0.6121], ["N", 0.1741, 0.6672, 0.5966], ["N", 0.337, 0.0007, 0.5965], ["N", 0.1721, 0.1681, 0.5968], ["N", 0.3415, 0.5039, 0.5972], ["N", 0.5055, 0.8334, 0.5961], ["N", 0.5041, 0.337, 0.5969], ["N", 0.669, 0.6664, 0.5965], ["N", 0.8402, 0.0029, 0.5969], ["N", 0.6733, 0.1688, 0.5977], ["N", 0.838, 0.501, 0.5955], ["N", 0.0065, 0.8368, 0.597], ["N", 0.0084, 0.3323, 0.5964], ["Ga", 0.1685, 0.6674, 0.5541], ["Ga", 0.3336, 0.0002, 0.5542], ["Ga", 0.167, 0.1668, 0.5545], ["Ga", 0.3346, 0.5007, 0.5547], ["Ga", 0.5003, 0.8328, 0.554], ["Ga", 0.5002, 0.3344, 0.5543], ["Ga", 0.666, 0.666, 0.5542], ["Ga", 0.8346, 0.0008, 0.5545], ["Ga", 0.6679, 0.1669, 0.5546], ["Ga", 0.8335, 0.5001, 0.5535], ["Ga", 0.0013, 0.8346, 0.5544], ["Ga", 0.0011, 0.3322, 0.5541], ["N", 0.0, 0.5, 0.5402], ["N", 0.1667, 0.8333, 0.5402], ["N", 0.0, 0.0, 0.5402], ["N", 0.1667, 0.3333, 0.5402], ["N", 0.3333, 0.6667, 0.5402], ["N", 0.3333, 0.1667, 0.5402], ["N", 0.5, 0.5, 0.5402], ["N", 0.6667, 0.8333, 0.5402], ["N", 0.5, 0.0, 0.5402], ["N", 0.6667, 0.3333, 0.5402], ["N", 0.8333, 0.6667, 0.5402], ["N", 0.8333, 0.1667, 0.5402], ["Ga", 0.0, 0.5, 0.4976], ["Ga", 0.1667, 0.8333, 0.4976], ["Ga", 0.0, 0.0, 0.4976], ["Ga", 0.1667, 0.3333, 0.4976], ["Ga", 0.3333, 0.6667, 0.4976], ["Ga", 0.3333, 0.1667, 0.4976], ["Ga", 0.5, 0.5, 0.4976], ["Ga", 0.6667, 0.8333, 0.4976], ["Ga", 0.5, 0.0, 0.4976], ["Ga", 0.6667, 0.3333, 0.4976], ["Ga", 0.8333, 0.6667, 0.4976], ["Ga", 0.8333, 0.1667, 0.4976], ["N", 0.1667, 0.6667, 0.4836], ["N", 0.3333, 1.0, 0.4836], ["N", 0.1667, 0.1667, 0.4836], ["N", 0.3333, 0.5, 0.4836], ["N", 0.5, 0.8333, 0.4836], ["N", 0.5, 0.3333, 0.4836], ["N", 0.6667, 0.6667, 0.4836], ["N", 0.8333, 1.0, 0.4836], ["N", 0.6667, 0.1667, 0.4836], ["N", 0.8333, 0.5, 0.4836], ["N", 0.0, 0.8333, 0.4836], ["N", 1.0, 0.3333, 0.4836], ["Ga", 0.1667, 0.6667, 0.441], ["Ga", 0.3333, 1.0, 0.441], ["Ga", 0.1667, 0.1667, 0.441], ["Ga", 0.3333, 0.5, 0.441], ["Ga", 0.5, 0.8333, 0.441], ["Ga", 0.5, 0.3333, 0.441], ["Ga", 0.6667, 0.6667, 0.441], ["Ga", 0.8333, 1.0, 0.441], ["Ga", 0.6667, 0.1667, 0.441], ["Ga", 0.8333, 0.5, 0.441], ["Ga", 0.0, 0.8333, 0.441], ["Ga", 1.0, 0.3333, 0.441], ["N", 0.0, 0.5, 0.4271], ["N", 0.1667, 0.8333, 0.4271], ["N", 0.0, 0.0, 0.4271], ["N", 0.1667, 0.3333, 0.4271], ["N", 0.3333, 0.6667, 0.4271], ["N", 0.3333, 0.1667, 0.4271], ["N", 0.5, 0.5, 0.4271], ["N", 0.6667, 0.8333, 0.4271], ["N", 0.5, 0.0, 0.4271], ["N", 0.6667, 0.3333, 0.4271], ["N", 0.8333, 0.6667, 0.4271], ["N", 0.8333, 0.1667, 0.4271], ["Ga", 0.0, 0.5, 0.3845], ["Ga", 0.1667, 0.8333, 0.3845], ["Ga", 0.0, 0.0, 0.3845], ["Ga", 0.1667, 0.3333, 0.3845], ["Ga", 0.3333, 0.6667, 0.3845], ["Ga", 0.3333, 0.1667, 0.3845], ["Ga", 0.5, 0.5, 0.3845], ["Ga", 0.6667, 0.8333, 0.3845], ["Ga", 0.5, 0.0, 0.3845], ["Ga", 0.6667, 0.3333, 0.3845], ["Ga", 0.8333, 0.6667, 0.3845], ["Ga", 0.8333, 0.1667, 0.3845], ["N", 0.1667, 0.6667, 0.3706], ["N", 0.3333, 1.0, 0.3706], ["N", 0.1667, 0.1667, 0.3706], ["N", 0.3333, 0.5, 0.3706], ["N", 0.5, 0.8333, 0.3706], ["N", 0.5, 0.3333, 0.3706], ["N", 0.6667, 0.6667, 0.3706], ["N", 0.8333, 1.0, 0.3706], ["N", 0.6667, 0.1667, 0.3706], ["N", 0.8333, 0.5, 0.3706], ["N", 0.0, 0.8333, 0.3706], ["N", 1.0, 0.3333, 0.3706], ["H", 0.3333, 1.0, 0.3484], ["H", 0.1667, 0.1667, 0.3484], ["H", 0.3333, 0.5, 0.3484], ["H", 0.5, 0.8333, 0.3484], ["H", 0.6667, 0.6667, 0.3484], ["H", 0.6667, 0.1667, 0.3484], ["H", 0.8333, 0.5, 0.3484], ["H", 0.0, 0.8333, 0.3484], ["H", 1.0, 0.3333, 0.3484], ["Ga", 0.9954, 0.499, 1.0], ["Ga", 0.1619, 0.8313, 0.0002], ["Ga", 0.9911, 0.9975, 0.0004], ["Ga", 0.1628, 0.3349, 0.9992], ["Ga", 0.3268, 0.6628, 0.9995], ["Ga", 0.3245, 0.1657, 0.0014], ["Ga", 0.4953, 0.5005, 0.9981], ["Ga", 0.6579, 0.8324, 0.0001], ["Ga", 0.4937, 0.9989, 0.0029], ["Ga", 0.6621, 0.3327, 0.0013], ["Ga", 0.8278, 0.6636, 0.9988], ["Ga", 0.8289, 0.1664, 0.0], ["N", 0.1625, 0.6638, 0.0141], ["N", 0.3263, 0.9997, 0.0148], ["N", 0.1589, 0.1666, 0.0137], ["N", 0.3289, 0.4989, 0.0137], ["N", 0.491, 0.8298, 0.0143], ["N", 0.4943, 0.3338, 0.0136], ["N", 0.6615, 0.6667, 0.0129], ["N", 0.8254, 0.9978, 0.0142], ["N", 0.6626, 0.1658, 0.0146], ["N", 0.8297, 0.4979, 0.0142], ["N", 0.9942, 0.8317, 0.0133], ["N", 0.9968, 0.3331, 0.0138], ["Ga", 0.1664, 0.666, 0.0564], ["Ga", 0.3319, 0.9998, 0.0569], ["Ga", 0.1654, 0.167, 0.0564], ["Ga", 0.3329, 0.4999, 0.0561], ["Ga", 0.4987, 0.8321, 0.0567], ["Ga", 0.4994, 0.3341, 0.0563], ["Ga", 0.666, 0.6665, 0.0557], ["Ga", 0.8322, 0.9997, 0.0564], ["Ga", 0.667, 0.167, 0.0568], ["Ga", 0.8335, 0.5001, 0.0565], ["Ga", 0.999, 0.8328, 0.056], ["Ga", 0.0, 0.3336, 0.0562], ["N", 0.0, 0.5, 0.0705], ["N", 0.1667, 0.8333, 0.0705], ["N", 0.0, 0.0, 0.0705], ["N", 0.1667, 0.3333, 0.0705], ["N", 0.3333, 0.6667, 0.0705], ["N", 0.3333, 0.1667, 0.0705], ["N", 0.5, 0.5, 0.0705], ["N", 0.6667, 0.8333, 0.0705], ["N", 0.5, 0.0, 0.0705], ["N", 0.6667, 0.3333, 0.0705], ["N", 0.8333, 0.6667, 0.0705], ["N", 0.8333, 0.1667, 0.0705], ["Ga", 0.0, 0.5, 0.113], ["Ga", 0.1667, 0.8333, 0.113], ["Ga", 0.0, 0.0, 0.113], ["Ga", 0.1667, 0.3333, 0.113], ["Ga", 0.3333, 0.6667, 0.113], ["Ga", 0.3333, 0.1667, 0.113], ["Ga", 0.5, 0.5, 0.113], ["Ga", 0.6667, 0.8333, 0.113], ["Ga", 0.5, 0.0, 0.113], ["Ga", 0.6667, 0.3333, 0.113], ["Ga", 0.8333, 0.6667, 0.113], ["Ga", 0.8333, 0.1667, 0.113], ["N", 0.1667, 0.6667, 0.127], ["N", 0.3333, 1.0, 0.127], ["N", 0.1667, 0.1667, 0.127], ["N", 0.3333, 0.5, 0.127], ["N", 0.5, 0.8333, 0.127], ["N", 0.5, 0.3333, 0.127], ["N", 0.6667, 0.6667, 0.127], ["N", 0.8333, 1.0, 0.127], ["N", 0.6667, 0.1667, 0.127], ["N", 0.8333, 0.5, 0.127], ["N", 0.0, 0.8333, 0.127], ["N", 1.0, 0.3333, 0.127], ["Ga", 0.1667, 0.6667, 0.1696], ["Ga", 0.3333, 1.0, 0.1696], ["Ga", 0.1667, 0.1667, 0.1696], ["Ga", 0.3333, 0.5, 0.1696], ["Ga", 0.5, 0.8333, 0.1696], ["Ga", 0.5, 0.3333, 0.1696], ["Ga", 0.6667, 0.6667, 0.1696], ["Ga", 0.8333, 1.0, 0.1696], ["Ga", 0.6667, 0.1667, 0.1696], ["Ga", 0.8333, 0.5, 0.1696], ["Ga", 0.0, 0.8333, 0.1696], ["Ga", 1.0, 0.3333, 0.1696], ["N", 0.0, 0.5, 0.1835], ["N", 0.1667, 0.8333, 0.1835], ["N", 0.0, 0.0, 0.1835], ["N", 0.1667, 0.3333, 0.1835], ["N", 0.3333, 0.6667, 0.1835], ["N", 0.3333, 0.1667, 0.1835], ["N", 0.5, 0.5, 0.1835], ["N", 0.6667, 0.8333, 0.1835], ["N", 0.5, 0.0, 0.1835], ["N", 0.6667, 0.3333, 0.1835], ["N", 0.8333, 0.6667, 0.1835], ["N", 0.8333, 0.1667, 0.1835], ["Ga", 0.0, 0.5, 0.2261], ["Ga", 0.1667, 0.8333, 0.2261], ["Ga", 0.0, 0.0, 0.2261], ["Ga", 0.1667, 0.3333, 0.2261], ["Ga", 0.3333, 0.6667, 0.2261], ["Ga", 0.3333, 0.1667, 0.2261], ["Ga", 0.5, 0.5, 0.2261], ["Ga", 0.6667, 0.8333, 0.2261], ["Ga", 0.5, 0.0, 0.2261], ["Ga", 0.6667, 0.3333, 0.2261], ["Ga", 0.8333, 0.6667, 0.2261], ["Ga", 0.8333, 0.1667, 0.2261], ["N", 0.1667, 0.6667, 0.24], ["N", 0.3333, 1.0, 0.24], ["N", 0.1667, 0.1667, 0.24], ["N", 0.3333, 0.5, 0.24], ["N", 0.5, 0.8333, 0.24], ["N", 0.5, 0.3333, 0.24], ["N", 0.6667, 0.6667, 0.24], ["N", 0.8333, 1.0, 0.24], ["N", 0.6667, 0.1667, 0.24], ["N", 0.8333, 0.5, 0.24], ["N", 0.0, 0.8333, 0.24], ["N", 1.0, 0.3333, 0.24], ["H", 0.3333, 1.0, 0.2622], ["H", 0.1667, 0.1667, 0.2622], ["H", 0.3333, 0.5, 0.2622], ["H", 0.5, 0.8333, 0.2622], ["H", 0.6667, 0.6667, 0.2622], ["H", 0.6667, 0.1667, 0.2622], ["H", 0.8333, 0.5, 0.2622], ["H", 0.0, 0.8333, 0.2622], ["H", 1.0, 0.3333, 0.2622], ["O", 0.7103, 0.5408, 0.6956], ["Hf", 0.4362, 0.8055, 0.8746], ["O", 0.9966, 0.4924, 0.9588], ["Hf", 0.7082, 0.4775, 0.842], ["O", 0.8417, 0.1745, 0.9603], ["O", 0.1499, 0.1455, 0.7572], ["O", 0.0567, 0.6617, 0.8033], ["O", 0.8208, 0.8211, 0.6967], ["O", 0.1698, 0.4466, 0.7831], ["O", 0.3409, 0.8294, 0.6958], ["Hf", 0.8528, 0.5076, 0.6711], ["O", 0.158, 0.8025, 0.9614], ["O", 0.6312, 0.9811, 0.9122], ["O", 0.5758, 0.0253, 0.8063], ["O", 0.336, 0.7876, 0.7852], ["O", 0.9902, 0.4833, 0.6472], ["Hf", 0.3309, 0.9878, 0.676], ["O", 0.8722, 0.1767, 0.6518], ["O", 0.0466, 0.2081, 0.6928], ["O", 0.3566, 0.3285, 0.6972], ["O", 0.611, 0.2754, 0.8612], ["Hf", 0.5331, 0.8139, 0.8], ["Hf", 0.1453, 0.1377, 0.9325], ["O", 0.6415, 0.8604, 0.9605], ["Hf", 0.3393, 0.4997, 0.9306], ["O", 0.8837, 0.4968, 0.8571], ["Hf", 0.144, 0.6715, 0.933], ["Ga", 0.72, 0.1085, 0.7794], ["Hf", 0.7783, 0.4796, 0.9328], ["Ga", 0.9873, 0.3259, 0.9389], ["O", 0.5298, 0.7067, 0.7612], ["O", 0.3688, 0.0528, 0.7475], ["Hf", 0.6492, 0.3991, 0.768], ["O", 0.8421, 0.8135, 0.753], ["Ga", 0.5163, 0.8435, 0.6713], ["O", 0.2964, 0.0058, 0.8056], ["Ga", 0.0629, 0.2998, 0.8083], ["O", 0.6163, 0.0062, 0.7449], ["O", 0.5164, 0.1478, 0.6888], ["O", 0.0828, 0.4265, 0.8372], ["O", 0.4646, 0.6427, 0.8973], ["O", 0.5372, 0.7035, 0.6964], ["Hf", 0.8718, 0.0257, 0.682], ["Hf", 0.6636, 0.1553, 0.8888], ["O", 0.7429, 0.5659, 0.8021], ["O", 0.1628, 0.3434, 0.9579], ["O", 0.3952, 0.611, 0.8082], ["O", 0.9726, 0.6496, 0.9112], ["Ga", 0.9969, 0.3358, 0.6761], ["O", 0.8341, 0.3301, 0.6962], ["O", 0.3066, 0.3162, 0.91], ["O", 0.8299, 0.2097, 0.8644], ["O", 0.2164, 0.0597, 0.6992], ["O", 0.1831, 0.8213, 0.6506], ["Hf", 0.6624, 0.1752, 0.7186], ["Ga", 0.4852, 0.8601, 0.9416], ["O", 0.6418, 0.3147, 0.9609], ["Hf", 0.536, 0.345, 0.6821], ["O", 0.8152, 0.8601, 0.9066], ["O", 0.519, 0.513, 0.6548], ["O", 0.4649, 0.5016, 0.959], ["Ga", 0.1834, 0.6816, 0.6773], ["Hf", 0.344, 0.5122, 0.6857], ["O", 0.3384, 0.801, 0.9131], ["O", 0.7284, 0.9271, 0.7816], ["O", 0.6818, 0.8381, 0.6498], ["Hf", 0.1562, 0.0349, 0.8296], ["O", 0.1178, 0.1844, 0.8223], ["Hf", 0.9717, 0.4006, 0.8739], ["O", 0.5166, 0.4615, 0.8555], ["Ga", 0.4756, 0.1574, 0.9482], ["Ga", 0.2672, 0.8988, 0.7702], ["O", 0.6718, 0.3603, 0.6498], ["Hf", 0.8124, 0.9931, 0.9337], ["Hf", 0.671, 0.8571, 0.7333], ["O", 0.8274, 0.5691, 0.7509], ["O", 0.3582, 0.6726, 0.6526], ["Hf", 0.4835, 0.1197, 0.8285], ["O", 0.0477, 0.8788, 0.8551], ["O", 0.1247, 0.4786, 0.911], ["O", 0.9792, 0.0103, 0.9605], ["O", 0.3451, 0.1683, 0.6506], ["O", 0.3192, 0.5025, 0.7277], ["O", 0.0132, 0.6618, 0.6947], ["O", 0.083, 0.8073, 0.752], ["Hf", 0.9492, 0.0253, 0.7689], ["O", 0.1081, 0.9809, 0.9096], ["O", 0.5962, 0.3033, 0.8077], ["Hf", 0.932, 0.7172, 0.7866], ["O", 0.5733, 0.7867, 0.846], ["O", 0.3138, 0.1552, 0.9605], ["O", 0.4803, 0.9671, 0.6487], ["O", 0.9869, 0.1711, 0.9165], ["O", 0.9109, 0.1796, 0.7864], ["O", 0.5733, 0.3129, 0.7261], ["Hf", 0.2029, 0.6124, 0.8125], ["Hf", 0.3175, 0.1903, 0.736], ["O", 0.4789, 0.0016, 0.9625], ["O", 0.8689, 0.0334, 0.729], ["O", 0.3304, 0.6649, 0.9576], ["O", 0.2172, 0.3472, 0.6508], ["O", 0.2754, 0.7116, 0.8506], ["O", 0.8033, 0.622, 0.9606], ["O", 0.8262, 0.6577, 0.6483], ["O", 0.0002, 0.9165, 0.7987], ["O", 0.63, 0.4505, 0.9068], ["O", 0.5076, 0.0049, 0.8622], ["Ga", 0.5914, 0.6499, 0.8679], ["O", 0.6704, 0.9865, 0.6941], ["Hf", 0.4536, 0.3014, 0.8849], ["Hf", 0.9458, 0.8036, 0.8907], ["Hf", 0.3677, 0.5075, 0.7679], ["O", 0.3394, 0.1509, 0.8536], ["O", 0.446, 0.3759, 0.7649], ["O", 0.1544, 0.5063, 0.6877], ["Hf", 0.9128, 0.7265, 0.7226], ["Ga", 0.1853, 0.1792, 0.6712], ["O", 0.4923, 0.1639, 0.9095], ["Ga", 0.6859, 0.6831, 0.6704], ["O", 0.8299, 0.3332, 0.9127], ["O", 0.7666, 0.6687, 0.8639], ["O", 0.0208, 0.0248, 0.6521], ["O", 0.7227, 0.2635, 0.7603]]}, "definitions": "The barrier for holes is the channel's valence edge less the insulator's, and that for electrons is the insulator's conduction edge less the channel's. By our own rule, the glass's valence edge passes over one filled level for every 20 anions, which in oxides usually puts it 0.2 to 0.7 eV under the highest, and with nitrogen can put it further. Its conduction edge passes over up to as many empty levels that are spread over fewer than ten atoms.", "run_times": ["r²SCAN and HSE06 on the channel's crystal (4 atoms): 11 s on 16 vCPUs (Intel Xeon).", "melt, quench and vibrations of the glass with PET-MAD, 6 runs (114 atoms): 1,248 to 3,515 s each on 4 vCPUs (AMD EPYC, Intel Xeon).", "r²SCAN relaxation of the glass in the DFT code, 6 runs (114 atoms): 141 to 385 s each on 16 vCPUs (AMD EPYC).", "levels of the glass in the DFT code, once with HSE06 and twice with dielectric-dependent PBE0, 6 runs (114 atoms): 635 to 1,113 s each on 16 vCPUs (AMD EPYC, Intel Xeon).", "melt and quench of the insulator on the channel with PET-MAD, 10 runs (291 atoms): 1,010 to 2,972 s each on 16 vCPUs (AMD EPYC, Intel Xeon).", "r²SCAN relaxation of the stack in the DFT code, 10 runs (381 atoms): 409 to 801 s each on 16 vCPUs (AMD EPYC, Intel Xeon)."]}